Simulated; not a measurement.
{"formula": "La6SnBi", "space_group": "P4/mmm", "property": "surface energy and work function", "of": {"face": "(1 0 0)", "terminations": ["4 La, with La2SnBi at 2.53 Å beneath it as cut", "La2SnBi, with 4 La at 2.53 Å beneath it as cut"]}, "method": {"name": "r²SCAN on a slab", "program": "dft", "known_error": "In our r²SCAN tests, work functions were 0.2 eV too low on average and up to 0.7 (37 faces of 16 crystals), and five elements' mean surface energies within 21% of measurement; compounds' are untested."}, "notes": ["The surface stress is rough: in our test on one face of a metal, it went from 0.8 to 1.9 N/m with the mesh and the thickness.", "The slab's two sides differ, so its energy and stress are their means, and any pair of numbers is in the order of the terminations.", "The slab is bare and stoichiometric. A learned potential (PET-OMat) chose its cut and starting positions, from which r²SCAN relaxed it, with its middle held. A reconstruction may have been missed, and no other thickness was tried.", "The values leave out spin–orbit coupling."], "values": {"mean_surface_energy_J_per_m2": 0.77, "work_function_eV": [2.97, 2.64], "mean_tensile_surface_stress_averaged_over_directions_N_per_m": 1.5, "outer_atoms_move_out_from_slab_middle_A": [{"La": -0.1}, {"La": 0.35, "Sn": -0.1, "Bi": -0.03}]}, "structure": {"cell": {"a": 5.055, "c": 10.117}, "sites": [["La", "1a", 0, 0, 0], ["La", "1b", 0, 0, 0.5], ["La", "4i", 0, 0.5, 0.246], ["Sn", "1c", 0.5, 0.5, 0], ["Bi", "1d", 0.5, 0.5, 0.5]], "relaxed_in": "r²SCAN", "starting_structure": "a calculated one from the Alexandria database", "slab": {"atoms": 24, "thickness_A": 15.2, "surface_cell": {"a": 5.05, "b": 10.12, "gamma": 90.0}}}, "ground_state": {"method": "r²SCAN", "program": "dft", "energy_above_hull_meV_per_atom": 40, "magnetic_order": "none"}, "notes_on_the_results": {"notes": ["The cut breaks 15.6 La–La (3.55 to 3.60 Å), 7.8 La–Bi (3.57 to 3.60 Å) and 7.8 La–Sn (3.55 to 3.57 Å) bonds per nm², for the two new faces together."]}, "run_times": {"this_property": ["The learned potential PET-OMat, first guess at the structure, which DFT may not use (8 atoms): 12 s on 4 vCPUs (AMD EPYC).", "The learned potential PET-OMat, screening and relaxations of candidate slabs, 3 runs (at most 112 atoms): from 27 s (1 face) to 3.6 min (13 faces) on 16 vCPUs (AMD EPYC), summing to 5.0 min.", "r²SCAN relaxation in a fixed cell, 4 runs (cell with vacuum): from 55 s (16 atoms, 64 k-points, 5 steps) to 15 min (48 atoms, 16 k-points, 9 steps) on 16 vCPUs (Intel Xeon), summing to 22 min.", "r²SCAN single point, 5 runs: from 63 s (16 atoms, 121 k-points, cell with vacuum) to 5.7 min (48 atoms, 30 k-points, cell with vacuum) on 16 vCPUs (Intel Xeon), summing to 12 min.", "r²SCAN single point, 3 runs (8 atoms): from 41 s (847 k-points) to 1.7 min (825 k-points) on 4 vCPUs (Intel Xeon), summing to 3.7 min.", "Together these used 10 vCPU-hours.", "These runs were for 4 cuts of its faces together."]}}